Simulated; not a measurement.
{"material": "amorphous SiO₂/largely crystalline HfO₂ with an oxide layer of 50% Gd and 50% Sc, at 3.6×10¹⁴ cations/cm²", "family": "thinner and thicker dipole layers between amorphous silica and largely crystalline hafnia", "design": {"dopant": "Gd", "codopant": "Sc", "share": 50, "cations": 4}, "added_cations_1e14_per_cm2": {"Gd": 1.81, "Sc": 1.81}, "method": "Learned potentials made this structure. NEP89 quenched the two films, and PET-MAD relaxed them, and then, with every mass set to 25 u, melted the middle of the stack at 5000 K, held it at 3200 K for 4.5 ps, cooled it to 1400 K in 9 ps and then to 100 K, and relaxed it. r²SCAN in VASP at 420 eV (PAW, Γ point, dipole correction) then relaxed it for up to 12 steps, towards 0.12 eV/Å. Atoms tagged 0 stayed where the potentials put them, and those tagged 2 moved as one body. A threshold shift is the vacuum step of a blank, which is the same stack with a layer of HfO₂, less this stack's. The learned potential is poor for open 4f shells, so it melted Y in place of Gd, and only the DFT relaxation tells the two apart. There Gd is trivalent, with its 4f electrons held in the core, so their levels are left out of the gap. Our DFT code has no PAW file of Eu, Gd or Yb with 4f in the core, so VASP calculated these cells. The undoped ones are our DFT code's. The blank's layer has as many cations as this one. What HSE06 adds to the blank is taken from a blank with eight. No cell was tested for whether bonds still join the silica to the hafnia.", "check_against_measurements": "At this dose the method failed its check. With La, Al and Y, mean shifts from the blank were 0.165 V off, where predicting no shift gives 0.166, though the three came out in the measured order. From the stack with no layer, which wasn't the check's zero, they were 0.05 V off. The measured values were interpolated or scaled from other doses, and the other elements and quantities are unchecked at this one. Measured with Gd alone, in other stacks: about −0.35 V from a cap of unknown dose, though +0.11 V without the gate's silicon overlayer (Caraveo-Frescas et al., Applied Physics Letters, 2012). Measured with Sc alone, in other stacks: −0.05 V for a whole film of its oxide, with fixed charge taken out (Adachi et al., ECS Transactions 11(4), 157, 2007).", "limits": "There is no silicon channel, gate metal or fixed charge, and the layer was put at the interface by hand. The potentials have no explicit long-range electrostatics. PET-MAD's energies favour large dipoles more than r²SCAN's do, so it probably exaggerates differences between layers. The slab's free faces can set its gap. The melt's height is fixed by an assumed volume for each oxide, which the added thickness mostly repeats.", "note": "This is one small glass. Its step scatters from glass to glass by 0.6 to 1.2 V, depending on the layer, so only the mean of many is a prediction. A state's shares are of its weight inside VASP's PAW spheres, and another division would give other shares.", "zero_of_the_shifts": "The blank only adds HfO₂ to HfO₂, which should shift nothing, yet its vacuum step lies 0.21 ± 0.05 V from that of the stack with no layer, for an unknown cause. So the zero of these shifts is unsure by about that much, and those from the blank were mostly more negative than the measured ones. This layer's mean shift is negative from the blank and positive from the stack with no layer, so the calculation doesn't show which way it moves a threshold.", "threshold_shift_of_all_cells_V": {"mean": -0.132, "standard_error": 0.083, "cells": 128, "mean_from_the_stack_with_no_layer": 0.081}, "r2SCAN": {"vacuum_step_hafnia_less_silica_eV": -1.143, "slab_gap_eV": 4.17, "highest_filled_state_shares": {"Si": 0.0, "O": 0.93, "Hf": 0.06, "Sc": 0.01, "Gd": 0.0}, "lowest_empty_state_shares": {"Si": 0.0, "O": 0.12, "Hf": 0.85, "Sc": 0.03, "Gd": 0.0}, "threshold_shift_V": -0.039, "largest_force_left_eV_per_angstrom": 0.142, "dopants": {"Gd": {"effective_coordination_number": 5.86, "oxygen_bond_angstrom": 2.347, "share_of_its_oxygens_on_Si": 0.5, "share_of_its_oxygens_on_Hf": 0.64}, "Sc": {"effective_coordination_number": 4.62, "oxygen_bond_angstrom": 2.072, "share_of_its_oxygens_on_Si": 0.5, "share_of_its_oxygens_on_Hf": 0.5}}, "Si_O_Si_bridges": 42, "oxygens_on_one_Si": 12, "O_O_bonds": 0}, "structure_from_the_learned_potentials": {"cell_angstrom": [10.5, 10.5, 28.0], "elements": "Si Si O O O Si O Si Si O O Si O O Si O O O O O O Si O O Si Si Si Si O O O Si O O O O Si O Si O O O O O Si O O O Si O O Si O Si O O Si O O O Si O Si O O O O O Si O Si O O O O Hf O Hf O Hf O O Hf O Hf Hf O O Hf O O O Hf O Hf O Hf O O O Hf O Hf O Hf Hf O Hf O O O O O O O O O O O O Hf O O O O Hf Hf O O Hf O O O Hf Hf Hf O Hf O O Hf O O O O O Sc O Sc O Gd Gd O O", "tags": "0110110001000111101101101011110110011101111111001001001110100000110001002121111122221222211212122111112211122121112121212212121212222122211122111111111111", "positions_angstrom": [[5.265, 9.789, 6.409], [7.514, 5.779, 9.406], [9.824, 0.127, 14.253], [4.364, 3.748, 6.814], [8.463, 5.136, 10.537], [10.417, 4.778, 13.369], [2.082, 4.79, 7.464], [4.171, 7.804, 8.422], [0.012, 1.104, 7.136], [4.965, 0.804, 11.393], [4.382, 6.175, 8.142], [0.307, 8.926, 6.144], [2.952, 1.602, 7.619], [5.301, 1.625, 13.769], [8.424, 9.161, 11.103], [8.998, 0.163, 10.849], [1.341, 1.788, 17.273], [5.263, 8.869, 7.786], [9.669, 2.761, 11.045], [6.794, 9.099, 10.991], [6.665, 4.502, 8.935], [5.683, 7.892, 10.875], [1.796, 2.932, 9.355], [0.81, 10.486, 6.248], [9.867, 9.03, 13.815], [8.231, 9.89, 6.381], [2.402, 8.869, 13.727], [5.844, 1.87, 12.262], [0.799, 3.364, 13.609], [8.841, 8.728, 12.595], [0.596, 0.721, 8.634], [8.487, 1.663, 11.029], [8.868, 4.64, 13.942], [3.448, 6.298, 5.773], [4.139, 8.991, 5.483], [6.419, 5.878, 14.486], [3.358, 0.697, 11.615], [7.585, 2.122, 9.782], [2.056, 1.378, 8.952], [3.127, 9.949, 12.665], [9.175, 8.236, 9.996], [0.869, 8.706, 13.268], [6.466, 6.777, 10.037], [3.268, 4.407, 13.764], [9.85, 4.316, 10.516], [2.822, 2.146, 12.179], [1.498, 8.148, 5.353], [10.365, 4.466, 8.941], [7.521, 4.787, 14.908], [6.758, 9.815, 5.723], [2.825, 8.132, 7.564], [6.32, 3.131, 9.729], [8.307, 6.558, 8.234], [2.994, 7.885, 5.956], [4.307, 8.158, 9.996], [2.692, 0.504, 10.153], [2.413, 3.05, 13.486], [8.932, 0.849, 6.773], [2.406, 9.824, 15.096], [9.318, 9.075, 5.455], [3.603, 5.219, 7.034], [0.397, 2.699, 7.025], [4.455, 2.186, 7.42], [5.073, 0.924, 6.583], [5.794, 3.238, 11.307], [0.134, 4.997, 11.748], [5.297, 2.321, 8.819], [10.45, 8.149, 7.563], [1.056, 3.74, 8.134], [5.216, 7.293, 12.261], [9.045, 8.014, 8.392], [8.076, 9.159, 7.814], [2.278, 5.828, 22.587], [9.406, 2.015, 18.696], [9.274, 5.828, 22.584], [9.173, 8.662, 17.028], [5.729, 7.243, 18.701], [4.035, 6.001, 18.474], [7.378, 7.666, 16.933], [7.583, 0.957, 18.533], [9.267, 3.018, 22.643], [2.273, 0.577, 22.593], [0.525, 1.869, 22.221], [0.529, 0.616, 20.637], [9.365, 3.516, 17.283], [9.28, 9.707, 21.124], [9.279, 0.579, 22.595], [0.524, 3.342, 20.835], [4.026, 7.118, 22.219], [7.916, 10.324, 16.852], [7.934, 4.994, 16.579], [5.776, 8.268, 22.646], [7.503, 6.175, 18.433], [5.771, 0.577, 22.58], [0.782, 1.07, 15.488], [7.534, 0.61, 20.637], [2.277, 4.455, 21.116], [1.034, 7.23, 16.765], [5.775, 9.892, 15.363], [4.453, 1.892, 16.695], [4.204, 0.589, 15.212], [5.772, 2.033, 18.864], [9.271, 4.453, 21.118], [7.512, 5.864, 20.637], [0.648, 6.016, 18.508], [4.23, 0.863, 18.536], [6.796, 3.347, 14.972], [5.769, 4.457, 21.12], [2.278, 3.02, 22.644], [9.25, 9.924, 18.979], [2.276, 8.27, 22.645], [0.45, 9.911, 16.913], [2.258, 10.156, 18.976], [9.405, 8.235, 15.119], [7.53, 8.588, 20.834], [9.365, 7.201, 18.449], [5.771, 5.826, 22.598], [0.496, 4.666, 16.953], [4.014, 0.608, 20.632], [9.208, 4.733, 18.968], [5.777, 9.699, 21.116], [5.768, 3.018, 22.644], [2.336, 7.362, 18.893], [4.027, 8.584, 20.826], [3.949, 7.512, 16.859], [4.021, 1.868, 22.213], [2.297, 8.67, 17.389], [4.023, 3.332, 20.819], [2.303, 4.821, 19.031], [7.525, 7.117, 22.221], [0.529, 8.588, 20.824], [0.53, 5.865, 20.632], [7.518, 3.338, 20.825], [0.417, 0.65, 18.599], [0.529, 7.121, 22.215], [2.278, 9.706, 21.118], [4.03, 5.861, 20.635], [5.651, 8.682, 17.115], [7.5, 2.397, 17.114], [5.802, 9.988, 18.791], [7.522, 1.871, 22.215], [9.281, 8.268, 22.647], [2.5, 1.903, 14.678], [5.891, 4.738, 18.827], [3.14, 7.469, 14.087], [7.492, 1.602, 12.386], [5.67, 3.476, 17.148], [0.643, 5.931, 14.145], [4.672, 6.113, 13.625], [9.687, 2.244, 15.686], [2.087, 5.626, 15.579], [7.717, 1.292, 15.064], [3.907, 10.009, 17.081], [4.096, 4.835, 16.826]]}, "structure_after_r2SCAN": {"cell_angstrom": [10.5, 10.5, 28.0], "elements": "Si Si O O O Si O Si Si O O Si O O Si O O O O O O Si O O Si Si Si Si O O O Si O O O O Si O Si O O O O O Si O O O Si O O Si O Si O O Si O O O Si O Si O O O O O Si O Si O O O O Hf O Hf O Hf O O Hf O Hf Hf O O Hf O O O Hf O Hf O Hf O O O Hf O Hf O Hf Hf O Hf O O O O O O O O O O O O Hf O O O O Hf Hf O O Hf O O O Hf Hf Hf O Hf O O Hf O O O O O Sc O Sc O Gd Gd O O", "tags": "0110110001000111101101101011110110011101111111001001001110100000110001002121111122221222211212122111112211122121112121212212121212222122211122111111111111", "positions_angstrom": [[5.265, 9.789, 6.409], [7.518, 5.777, 9.412], [10.092, 0.414, 14.142], [4.364, 3.748, 6.814], [8.484, 5.16, 10.552], [10.671, 4.972, 13.258], [2.082, 4.79, 7.464], [4.171, 7.804, 8.422], [0.012, 1.104, 7.136], [5.152, 0.9, 11.345], [4.382, 6.175, 8.142], [0.307, 8.926, 6.144], [2.952, 1.602, 7.619], [5.476, 1.927, 13.717], [8.551, 9.221, 11.078], [9.089, 0.217, 10.731], [1.68, 2.153, 17.111], [5.263, 8.869, 7.786], [9.748, 2.819, 11.03], [6.922, 9.131, 10.975], [6.665, 4.502, 8.935], [5.764, 7.967, 10.85], [1.797, 2.933, 9.351], [0.81, 10.486, 6.248], [10.133, 9.299, 13.752], [8.231, 9.89, 6.381], [2.683, 9.081, 13.727], [5.998, 1.993, 12.211], [1.11, 3.601, 13.544], [9.085, 8.915, 12.569], [0.596, 0.721, 8.634], [8.586, 1.71, 10.95], [9.146, 4.805, 13.858], [3.448, 6.298, 5.773], [4.139, 8.991, 5.483], [6.822, 6.24, 14.391], [3.539, 0.829, 11.554], [7.655, 2.155, 9.714], [2.056, 1.378, 8.952], [3.371, 10.111, 12.626], [9.248, 8.237, 9.988], [1.147, 8.967, 13.257], [6.487, 6.791, 10.042], [3.582, 4.601, 13.657], [9.889, 4.371, 10.506], [3.042, 2.313, 12.074], [1.498, 8.148, 5.353], [10.365, 4.466, 8.941], [7.841, 5.091, 14.837], [6.758, 9.815, 5.723], [2.825, 8.132, 7.564], [6.361, 3.126, 9.685], [8.307, 6.558, 8.234], [2.994, 7.885, 5.956], [4.362, 8.189, 9.989], [2.779, 0.567, 10.148], [2.72, 3.256, 13.376], [8.932, 0.849, 6.773], [2.78, 10.043, 15.088], [9.318, 9.075, 5.455], [3.603, 5.219, 7.034], [0.397, 2.699, 7.025], [4.455, 2.186, 7.42], [5.073, 0.924, 6.583], [5.913, 3.334, 11.259], [0.279, 5.096, 11.631], [5.297, 2.321, 8.819], [10.45, 8.149, 7.563], [1.056, 3.74, 8.134], [5.329, 7.455, 12.276], [9.045, 8.014, 8.392], [8.076, 9.159, 7.814], [2.707, 6.269, 22.466], [9.806, 2.387, 18.589], [9.702, 6.269, 22.462], [9.556, 9.033, 16.988], [6.153, 7.663, 18.632], [4.462, 6.434, 18.341], [7.781, 8.028, 16.869], [7.973, 1.362, 18.448], [9.696, 3.46, 22.522], [2.701, 1.018, 22.472], [0.953, 2.31, 22.1], [0.957, 1.057, 20.516], [9.721, 3.866, 17.193], [9.709, 10.148, 21.002], [9.707, 1.02, 22.474], [0.953, 3.783, 20.714], [4.454, 7.559, 22.098], [8.254, 10.654, 16.82], [8.305, 5.33, 16.474], [6.204, 8.709, 22.525], [7.902, 6.553, 18.339], [6.2, 1.018, 22.458], [1.044, 1.389, 15.379], [7.962, 1.052, 20.516], [2.705, 4.896, 20.994], [1.454, 7.584, 16.674], [6.171, 10.342, 15.304], [4.775, 2.29, 16.61], [4.494, 0.918, 15.198], [6.168, 2.439, 18.762], [9.7, 4.894, 20.996], [7.94, 6.305, 20.516], [1.062, 6.396, 18.396], [4.637, 1.28, 18.448], [7.013, 3.699, 14.939], [6.197, 4.898, 20.998], [2.707, 3.461, 22.523], [9.677, 10.318, 18.885], [2.704, 8.711, 22.524], [0.801, 10.284, 16.805], [2.653, 10.557, 18.858], [9.738, 8.549, 15.101], [7.959, 9.029, 20.713], [9.781, 7.572, 18.361], [6.2, 6.267, 22.476], [0.835, 5.027, 16.87], [4.442, 1.05, 20.511], [9.604, 5.113, 18.861], [6.205, 10.14, 20.995], [6.197, 3.459, 22.523], [2.75, 7.758, 18.775], [4.455, 9.025, 20.705], [4.418, 7.962, 16.805], [4.449, 2.309, 22.092], [2.724, 9.049, 17.273], [4.451, 3.773, 20.697], [2.735, 5.225, 18.896], [7.954, 7.558, 22.1], [0.957, 9.029, 20.703], [0.959, 6.306, 20.511], [7.947, 3.779, 20.703], [0.82, 1.034, 18.484], [0.957, 7.562, 22.094], [2.706, 10.147, 20.996], [4.459, 6.302, 20.514], [6.104, 9.106, 17.072], [7.882, 2.768, 17.03], [6.221, 10.416, 18.724], [7.95, 2.312, 22.094], [9.709, 8.709, 22.526], [2.799, 2.115, 14.572], [6.292, 5.158, 18.712], [3.376, 7.664, 14.106], [7.632, 1.682, 12.326], [6.043, 3.864, 17.012], [0.868, 6.179, 13.975], [4.982, 6.304, 13.714], [9.996, 2.564, 15.603], [2.338, 5.901, 15.435], [7.975, 1.573, 14.986], [4.324, 10.399, 17.033], [4.537, 5.31, 16.653]]}, "run_times": ["melt and quench of 2 cells with the learned potential PET-MAD, 64 runs (154 atoms): 2,725 to 5,747 s each on 4 vCPUs (AMD EPYC, Intel Xeon).", "r²SCAN relaxation in VASP, 128 runs (154 atoms): 889 to 4,118 s each on 16 vCPUs (AMD EPYC, Intel Xeon).", "HSE06 single point in VASP, 4 runs (154 atoms): 1,072 to 1,148 s each on 16 vCPUs (AMD EPYC, Intel Xeon)."]}